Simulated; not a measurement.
{"formula": "Cu7Ag", "space_group": "Fm-3m", "property": "vacancy", "of": {"defect": "Cu vacancy", "site": ["Cu", "24d", 0, 0.25, 0.25], "charge": 0}, "method": {"name": "r²SCAN supercell, relaxed in a fixed cell", "program": "dft", "known_error": "In 25 pure metals the vacancy's energy was 0.3 eV from the measured one on average and up to 1.1 eV off; no alloy or metallic compound was checked, and of magnetic compounds only two oxides, whose O vacancies were 0.3 and 0.9 eV too high."}, "notes": ["It is in a supercell of 64 atoms that repeats every 10.3 Å.", "An element's sites are numbered in the order in which the structure lists them."], "caution": "Some of these results are doubtful; see the notes after them.", "structure": {"cell": {"a": 7.315}, "sites": [["Cu", "4a", 0, 0, 0], ["Cu", "24d", 0, 0.25, 0.25], ["Ag", "4b", 0.5, 0.5, 0.5]], "relaxed_in": "r²SCAN", "starting_structure": "an ordered model of a disordered alloy, made by putting other elements into a structure from the Materials Project or the Crystallography Open Database and relaxing it with the learned potential PET-OMat"}, "values": {"formation_energy_with_its_atom_put_in_its_element_eV": 0.96, "the_same_with_no_atom_moved_eV": 1.03, "element_as": "fcc Cu (space group Fm-3m)", "change_of_net_moment_muB": 0.0}, "ground_state": {"method": "r²SCAN", "program": "dft", "energy_above_hull_meV_per_atom": 71, "magnetic_order": "none"}, "notes_on_the_results": {"notes": ["Of the sites that DFT relaxed, the cheapest is Cu2.", "Relaxing moves the nearest atoms: 10 Cu by 0.01 Å outwards on average; 2 Ag by 0.13 Å inwards on average.", "A learned potential (PET-OMat) gave DFT its first guesses, and found no other low minimum by pushing the atoms around this vacancy. Also relaxed: Cu1, 0.38 eV higher (its largest move is Ag's 0.01 Å). That comparison is only on the relaxation's coarser k-points.", "The crystal lies above a mixture that has elemental Cu, so Cu's chemical potential in it may be above the element's, which would raise the energy by as much.", "The remaining notes are on the crystal's structure and ground state.", "Another structure of this formula, one from OQMD in space group Pmmm, lies 20 meV per atom below the crystal."]}, "run_times": {"this_property": ["The learned potential PET-OMat, relaxations of a supercell with a vacancy (63 atoms, 2 defect positions): 29 s on 16 vCPUs (Intel Xeon).", "r²SCAN relaxation in a fixed cell, 3 runs (3×3×3 k-mesh, 4 steps): from 20 s (63 atoms) to 42 s (64 atoms) on 16 vCPUs (AMD EPYC), summing to 93 s.", "r²SCAN single point, 6 runs (63 atoms): from 27 s (3×3×3 k-mesh, spin-polarised) to 2.7 min (6×6×6 k-mesh) on 16 vCPUs (AMD EPYC), summing to 6.3 min.", "r²SCAN single point, 3 runs: from 4 s (8 atoms, 6×6×6 k-mesh) to 55 s (63 atoms, 3×3×3 k-mesh) on 4 vCPUs, summing to 66 s.", "Together these used 2.3 vCPU-hours.", "Its runs, timed or not, include those on the perfect crystal, but not any shared ones behind its element's energy."]}}